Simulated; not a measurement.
{"formula": "BaRh5Sb3", "space_group": "Cmcm", "property": "optical response and colour of a metal", "method": {"name": "r²SCAN", "program": "dft", "known_error": "In our tests on 21 metals, its reflectance near 633 nm missed the measured one by 4 percentage points in the median, but by 19 to 28 in copper, TiN and AuAl₂, and in an earlier test by 38 in VN."}, "notes": ["The spectrum is that of independent particles, without local fields or spin–orbit coupling. The free electrons' damping isn't calculated, but taken as 0.1 eV. The transitions between bands are smeared by 0.1 eV, and their lifetimes, which would smooth peaks and dips, are left out.", "A reflectance is a flat surface's at normal incidence, and the colour is that of its mirror reflection in daylight. They and ε are means over polarisations. The film is free-standing and has that mean ε, and the sunlight is AM1.5G. The sphere is far smaller than the wavelength, and a value for a range is a mean over photon energy.", "The lowest plasmon is taken as the first energy at which ε₁ rises through zero with an ε₂ under 2, or under 5 if that zero is sharp. The strongest peak of energy loss can lie far higher. Over 8 eV ε₁ often grazes zero, so the plasmon can be many eV wide, and another zero could have counted. Its energy hasn't been tested against measurement."], "values": {"unscreened_plasma_energy_of_free_electrons_eV": 2.09, "least_unscreened_plasma_energy_over_polarisations_eV": 1.6, "polarisation_of_plasmon_and_onset": "along a", "lowest_plasmon_eV": 13.32, "interband_onset_eV": null, "reflectance_percent": {"450 nm": 53, "550 nm": 53, "633 nm": 58, "650 nm": 58}, "permittivity_at_633_nm": {"ε1": -3.9, "ε2": 21}, "interband_ε2": {"0.5 eV": 66, "0.75 eV": 42, "1 eV": 32, "1.25 eV": 28, "1.5 eV": 27, "2 eV": 20, "3 eV": 9.2, "5 eV": 6.0}, "plasmonic_quality_−ε1/ε2_at_633_nm": 0.19, "colour_CIELAB": {"L*": 78, "a*": 3, "b*": 2, "C*": 4}, "sunlight_absorbed_by_an_opaque_piece_percent": 44, "daylight_through_a_10_nm_film_percent": 27, "width_of_hyperbolic_range_eV": 0.0, "absorption_of_a_small_sphere_in_water_um2_per_um3": {"400 to 700 nm": 20, "700 to 1350 nm": 4.7}, "mean_interband_ε2_from_800_to_2500_nm": 36}, "structure": {"cell": {"a": 4.183, "b": 13.375, "c": 13.176}, "sites": [["Ba", "4c", 0, 0.1766, 0.25], ["Rh", "4a", 0, 0, 0], ["Rh", "8f", 0, 0.1918, 0.5682], ["Rh", "8f", 0, 0.448, 0.1394], ["Sb", "4c", 0, 0.9051, 0.25], ["Sb", "8f", 0, 0.3794, 0.5416]], "relaxed_in": "r²SCAN", "starting_structure": "a calculated one from the Alexandria database"}, "ground_state": {"method": "r²SCAN", "program": "dft", "energy_above_hull_meV_per_atom": 0, "magnetic_order": "none"}, "notes_on_the_results": {"notes": ["The free electrons' plasma energy is 2.09 eV (2.4 along a, 1.6 along b and 2.1 along c). The plasmon is given for light polarised along a, where the crystal conducts best. That polarisation's ε₁ first rises through zero at 0.69 eV, but with an ε₂ of 34 that is too damped to count as a plasmon. The lowest zero that is sharp, or has little loss, is the plasmon at 13.32 eV.", "For light polarised along a, the ε₂ of the transitions between bands is already over 1 at 0.3 eV, the lowest energy that is looked at, so no onset is given. A clear window, in which it stays under 1 just above the plasmon, is looked for only where the plasmon lies under 5 eV.", "At 633 nm, depending on the polarisation, it reflects 60% along a, 61% along b and 53% along c, a contrast of 9 points by the unrounded values.", "Between 0.5 and 5 eV, a small sphere of it in water absorbs with its most prominent peak at 3.88 eV, where its cross-section for each volume is 49 μm² per μm³ and ε is −0.30 + 6.4i for the polarisation that absorbs most. The sphere's plasmon needs ε₁ near −3.5 and a small ε₂.", "From 1.02 eV to 1.91 eV, ε₁ is negative for one polarisation and positive for another, and that is the widest of several such stretches. But to count as hyperbolic it has to be larger in size than ε₂ in both, and no such range is 0.05 eV wide. Within that stretch it comes nearest at 1.70 eV, where ε is 0.71 + 28i along a, −5.8 + 25i along b and 5.5 + 24i along c."]}, "run_times": {"this_property": ["r²SCAN single point with independent-particle optics (18 atoms, 192 k-points, 307 bands, k·p interpolation between the k-points): 2.0 min on 16 vCPUs (AMD EPYC)."]}}